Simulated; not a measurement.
{"formula": "Tl3Nd2DyTe6", "space_group": "C2/m", "property": "effective masses", "method": {"name": "r²SCAN+rVV10 without spin–orbit coupling or phonons, as the bare bands' conductivity masses, averaged over each edge's carriers at 300 K", "program": "Our DFT code and BoltzTraP2 26.3.1", "known_error": "We have no test with 4f electrons in the core, and in our tests against HSE06 with spin–orbit coupling, r²SCAN's mean masses were 8% off for the electrons of 12 semiconductors and 13% off for the holes of nine, which were mostly too light."}, "notes": ["A carrier's mass is the harmonic mean over directions.", "The distance to the next band is the least at one k-point, among the states within 0.1 eV of the edge.", "Spin–orbit coupling on its heavy atoms can change the masses markedly.", "Real 4f levels, which are left out, can lie within the gap, and then take the place of a band edge.", "Coordinates of k are in the reciprocal axes of the conventional cell.", "The remaining notes are on the crystal's structure and ground state.", "Nd and Dy are calculated as trivalent, with their 4f electrons held in the core, so those moments and levels are left out. Their PAW files are pslibrary's, regenerated with an added f projector that was set by agreement with VASP.", "Without spin–orbit coupling, a narrow gap in r²SCAN+rVV10 of a compound of Sb, Te, Hg or Tl can be too wide as well as too narrow.", "With spin–orbit coupling a gap in r²SCAN+rVV10 is usually too narrow, so it needn't be nearer the real one than the gap without.", "The ground state's values with spin–orbit coupling are our DFT code's without it, plus the changes that VASP finds in r²SCAN, since our DFT code can't add it with our PAW files that hold 4f electrons in the core."], "caution": "The crystal's structure or ground state is in some doubt; see the notes after the results.", "structure": {"cell": {"a": 7.772, "b": 13.459, "c": 8.483, "beta": 107.78}, "sites": [["Tl", "2a", 0, 0, 0], ["Tl", "4g", 0, 0.3306, 0], ["Nd", "4h", 0, 0.1662, 0.5], ["Dy", "2d", 0, 0.5, 0.5], ["Te", "4i", 0.2489, 0, 0.7224], ["Te", "8j", 0.2359, 0.3373, 0.7198]], "relaxed_in": "r²SCAN+rVV10", "starting_structure": "a calculated one from the Alexandria database"}, "values": {"electron_mass_mₑ": 0.6, "electron_masses_by_direction_mₑ": {"along a": 0.4, "along b": 0.45, "normal to the ab plane": 3.8}, "electron_density_of_states_mass_mₑ": 2.3, "effective_density_of_conduction_states_at_300_K_per_cm3": 8.7e+19, "conduction_bottom_at": "zone-boundary point k = (0.5, 0.5, −0.5)", "distance_to_the_next_conduction_band_eV": 0.13, "hole_mass_mₑ": 0.22, "hole_masses_by_direction_mₑ": {"normal to the ab plane": 0.18, "along b": 0.25, "along a": 0.25}, "hole_density_of_states_mass_mₑ": 0.22, "effective_density_of_valence_states_at_300_K_per_cm3": 2.5e+18, "valence_top_at": "zone-boundary point k = (0, 0, 0.5)", "distance_to_the_next_valence_band_eV": 0.9}, "ground_state": {"method": "r²SCAN+rVV10", "program": "our DFT code", "energy_above_hull_meV_per_atom": 2, "magnetic_order_without_4f_moments": "none"}, "notes_on_the_results": {"notes": ["The remaining notes are on the crystal's structure and ground state.", "The ground state's band edges weren't searched for again with spin–orbit coupling, so its gap with that may be too wide."]}, "run_times": {"this_property": ["Our DFT code, r²SCAN+rVV10 single point with band energies, 6 runs (12 atoms, 63 k-points): from 13 s (bands at 46 k-points) to 85 s (bands at 320 k-points) on 16 vCPUs (Intel Xeon), summing to 5.0 min.", "BoltzTraP2, band interpolation and Boltzmann transport (12 atoms, 4 bands, 734 irreducible k-points): 29 s on 4 vCPUs (AMD EPYC).", "Together these used 82 vCPU-minutes."]}}